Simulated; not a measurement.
{"formula": "ScHfZr", "space_group": "I4mm", "property": "plasma frequency and Fermi velocity", "method": {"name": "r²SCAN", "program": "The DFT code and BoltzTraP2 26.3.1", "known_error": "In our tests on 28 metals, its plasma frequencies missed the measured ones by 13% in the median and were mostly too high, most of all in the magnets Fe and FeSn, at 1.7 and 2.6 times the measured."}, "notes": ["BoltzTraP2 interpolated the bands from 684 irreducible k-points. The sums over the Fermi surface are at 300 K, without spin–orbit coupling. The plasma frequency is Drude's, unscreened. All electrons are taken to have one mean free path λ, which isn't calculated. Correlations that make electrons heavier are left out."], "values": {"plasma_frequency_eV": 3.49, "rms_fermi_velocity_1e5_m_per_s": 2.71, "resistivity_times_mean_free_path_1e-16_ohm_m2": 11.8, "lowest_plasma_frequency_eV": 3.35, "highest_plasma_frequency_eV": 3.76, "resistivity_times_mean_free_path_along_best_axis_1e-16_ohm_m2": 10.6, "resistivity_times_mean_free_path_along_worst_axis_1e-16_ohm_m2": 12.5}, "structure": {"cell": {"a": 3.111, "c": 14.553}, "sites": [["Sc", "2a", 0, 0, 0], ["Hf", "2a", 0, 0, 0.3323], ["Zr", "2a", 0, 0, 0.6789]], "relaxed_in": "r²SCAN", "starting_structure": "a calculated one from the Alexandria database"}, "ground_state": {"method": "r²SCAN", "program": "dft", "energy_above_hull_meV_per_atom": 104, "magnetic_order": "none"}, "notes_on_the_results": {"notes": ["The plasma frequency is 3.35 eV in the ab plane and 3.76 along c, with a root mean square of 3.49. On their own k-mesh, these sums have 1.49 states per eV and atom at the Fermi level.", "The resistivity times λ is 12.5 × 10⁻¹⁶ Ω m² in the ab plane and 10.6 along c, with a harmonic mean of 11.8."]}, "run_times": {"this_property": ["r²SCAN single point with band energies, 5 runs (3 atoms, 675 k-points): from 10 s (bands at 108 k-points) to 22 s (bands at 320 k-points) on 4 vCPUs (AMD EPYC), summing to 69 s.", "BoltzTraP2, band interpolation and Boltzmann transport, 3 runs (3 atoms, 5 bands): from 4 s (108 irreducible k-points) to 7 s (684 irreducible k-points) on 4 vCPUs (AMD EPYC), summing to 16 s.", "Together these used 5.7 vCPU-minutes."]}}